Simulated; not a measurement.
{"formula": "FePO4", "space_group": "P6_3mc", "property": "band gap", "method": {"name": "HSE06, without phonons or spin–orbit coupling", "program": "dft", "known_error": "In our tests on 44 magnetic insulators of 3d metals, HSE06 missed the measured gap, mostly an edge of absorption, by 0.7 eV on average, and was usually too wide."}, "notes": ["Whether the gap is direct is judged in the zone of the magnetic cell, which is twice as large as the crystal's primitive cell and folds its bands.", "Excitations within a partly filled d shell can absorb light far below this gap.", "The remaining notes are on the crystal's structure and ground state.", "r²SCAN+U can choose the wrong magnetic order, or give one to a crystal that really has none."], "caution": "The crystal's structure or ground state is in some doubt; see the notes after the results.", "structure": {"cell": {"a": 5.516, "c": 8.986}, "sites": [["Fe", "2b", "1/3", "2/3", 0], ["P", "2b", "1/3", "2/3", 0.3756], ["O", "2b", "1/3", "2/3", 0.2059], ["O", "6c", 0.4838, 0.5162, 0.4321]], "relaxed_in": "r²SCAN+U (U = 2.5 eV on Fe)", "starting_structure": "a calculated one from the Alexandria database"}, "values": {"band_gap_eV": 4.25, "gap_type": "direct", "least_direct_gap_eV": 4.25, "sizes_of_the_largest_moments_within_atomic_spheres_μB": {"Fe": 3.9, "O": 0.11}}, "measured": ["Measured on FePO4 (Pnma): ordered moment 4.15 μB (for Fe, at 2 K, by neutron diffraction, on a powder)."], "ground_state": {"method": "r²SCAN+U", "program": "dft", "energy_above_hull_meV_per_atom": 53, "band_gap_eV": 3.07, "magnetic_order": "antiferromagnetic"}, "notes_on_the_results": {"notes": ["The remaining notes are on the crystal's structure and ground state.", "The crystal lies 53 meV per atom above another structure of this formula, one from the Materials Project in space group P-1.", "Another structure of this formula, a measured one (COD 1518115) in space group P3_121, lies 36 meV per atom below the crystal."]}, "run_times": {"this_property": ["HSE06 single point with band energies (24 atoms, 18 k-points, bands at 7 k-points, spin-polarised): 2.3 min on 16 vCPUs (Intel Xeon)."]}}